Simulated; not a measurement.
{"formula": "Ra2BiAt", "space_group": "R-3m", "property": "spin–orbit splittings at the band edges", "method": {"name": "r²SCAN with spin–orbit coupling", "program": "dft", "known_error": "In our tests on 11 semiconductors with no atom heavier than tellurium, r²SCAN's split-off energies were typically 5% under the measured ones (in Carrier and Wei, arXiv:cond-mat/0403409), while its gaps are usually too narrow, and its spin splittings have had only one test against measurement (Sakano et al., arXiv:1205.3005)."}, "notes": ["The bands, and so the gap, were made self-consistent with spin–orbit coupling, with no atom moved.", "The crystal has an inversion, which with time reversal keeps every level twofold, so no band's spins are split.", "The remaining notes are on the crystal's structure and ground state.", "Nearly all the compounds of At and Ra from which the hull is built are copies of like elements' compounds, so a missing competing phase is likelier than usual.", "Spin–orbit coupling, left out unless a result names it, is strong in At. In our r²SCAN tests it raised four astatides' formation energies by 0.2 eV per At atom, lowered KAtF₄'s by as much, and narrowed the astatides' gaps by up to 0.9 eV.", "The ground state's two gaps alone don't show whether spin–orbit coupling has inverted the bands.", "Without spin–orbit coupling, the gap in r²SCAN+rVV10 of a compound of Pb, Bi or Po can be far wider than the real one, as it is in PbTe and Bi₂Te₃.", "With spin–orbit coupling a gap in r²SCAN+rVV10 is usually too narrow, unless the bands are inverted, so it needn't be nearer the real one than the gap without."], "caution": "Some of these results are doubtful; see the notes after them.", "values": {"r²SCAN_gap_without_the_coupling_eV": 1.08, "r²SCAN_gap_with_the_coupling_eV": 0.61, "valence_top_at": "Γ", "conduction_bottom_at": "Γ", "valence_spin_splitting_meV": 0, "valence_spin_splitting_coefficient_α_eV_Å": 0, "conduction_spin_splitting_meV": 0, "conduction_spin_splitting_coefficient_α_eV_Å": 0}, "structure": {"cell": {"a": 5.28, "c": 25.721}, "sites": [["Ra", "6c", 0, 0, 0.261], ["Bi", "3a", 0, 0, 0], ["At", "3b", 0, 0, 0.5]], "relaxed_in": "r²SCAN+rVV10", "starting_structure": "a guess, made by putting other elements into another crystal's structure, with its cell estimated from like compounds, by learned potentials and a fit to DFT's volumes"}, "ground_state": {"method": "r²SCAN+rVV10", "program": "dft", "energy_above_hull_meV_per_atom": 0, "magnetic_order": "none"}, "notes_on_the_results": {"notes": ["In so narrow a gap the coupling may have inverted the bands, which this calculation doesn't check.", "Without the coupling, neither edge is a threefold level that lies clear of the other bands, so no split-off energy is given."]}, "run_times": {"this_property": ["r²SCAN single point, 2 runs (4 atoms): 7 s (49 k-points) and 13 s (196 k-points) on 4 vCPUs (Intel Xeon).", "r²SCAN single point with band energies, 2 runs (4 atoms, 49 k-points): 7 s (bands at 8 k-points) and 12 s (bands at 36 k-points) on 4 vCPUs (Intel Xeon).", "r²SCAN+SOC single point with band energies (4 atoms, 49 k-points, with a search for the band edges over many further k-points): 20 s on 16 vCPUs (AMD EPYC).", "Together these used 7.9 vCPU-minutes."]}}